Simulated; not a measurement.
{"formula": "Fe2HfSi", "space_group": "Cmcm", "property": "orbital make-up of the electronic states", "method": {"name": "r²SCAN, with Löwdin's projections of the states", "program": "our DFT code", "known_error": "In our tests on 61 crystals, our DFT code and VASP agreed within 0.05 eV on a centre and 1 point on a share nine times in ten, but another choice of orbitals often changes a share by 10 to 60% of itself, and typically moves a centre by 0.1 eV, or by 0.3 for an early metal's d and 0.7 for a metal's p."}, "notes": ["Our DFT code projects the states on free atoms' orbitals, made orthogonal by Löwdin's method, and our own script averages over energy, so counts and shares are approximate.", "A shell's centre is the mean energy of the middle 80% of its filled states, over all its element's atoms, and its marks are the means around their 10% and 90% points. Its count includes its share of the bonds, so a formally empty shell has one too.", "Energies are from the Fermi level, and states are counted down to −12 eV, or −17 for Hf 5d and Si 3p. A shell may have gaps between its marks, so its centre is a mean and needn't be a level. Weight in a distant band can pull a mark far out, and the centre too.", "Densities of states are of both spins, and are converged to about 5%, except beside narrow peaks and in dips. Those at the Fermi level are averaged over about 0.1 eV, so beside a steep edge they take in its tail.", "The rest of the states lies in shells that aren't named, such as most elements' outer s, or in no orbital, as between the atoms. Most metals' empty p shells aren't projected on, so their neighbours' counts and shares take in part of that weight.", "These states are calculated without spin–orbit coupling, which would split Hf 5d.", "The remaining notes are on the crystal's structure and ground state.", "r²SCAN puts the magnetic metals Cr, Fe and Co too low in energy beside many of their compounds, so one that has been made can seem unstable, most of all where that element is among its competing phases.", "r²SCAN can give a metal moments that are too large, or that the real one lacks, and can choose the wrong order."], "values": {"filled_shells": {"Fe 3d": {"electrons_per_atom": 6.8, "centre_eV": -2.4, "lower_mark_eV": -4.3, "upper_mark_eV": -0.7}, "Hf 5d": {"electrons_per_atom": 3.2, "centre_eV": -2.32, "lower_mark_eV": -5.9, "upper_mark_eV": -0.6}, "Si 3p": {"electrons_per_atom": 3.2, "centre_eV": -3.91, "lower_mark_eV": -6.1, "upper_mark_eV": -1.2}}, "states_at_the_fermi_level_per_eV_per_atom": 0.48, "mean_states_per_eV_per_atom_in_ranges_from_the_fermi_level": {"−1.5 to 0 eV": 1.0, "−0.3 to 0 eV": 0.63, "0 to 0.3 eV": 0.45, "0 to 1.5 eV": 0.54}, "shares_at_the_fermi_level_percent": {"Fe 3d": 65, "Hf 5d": 21, "Si 3p": 5, "the rest": 9}, "states_at_the_fermi_level_per_eV_per_atom_of_its_element": {"Fe 3d": 0.63, "Hf 5d": 0.4, "Si 3p": 0.1}}, "structure": {"cell": {"a": 3.335, "b": 9.671, "c": 7.011}, "sites": [["Fe", "8f", 0, 0.147, 0.0476], ["Hf", "4c", 0, 0.454, 0.25], ["Si", "4c", 0, 0.7321, 0.25]], "relaxed_in": "r²SCAN", "starting_structure": "a calculated one from the Alexandria database"}, "ground_state": {"method": "r²SCAN", "program": "our DFT code", "energy_above_hull_meV_per_atom": 104, "magnetic_order": "antiferromagnetic"}, "notes_on_the_results": {"notes": ["Within 1.5 eV of the Fermi level the density of states, per eV and atom and averaged over about 0.1 eV, is highest (1.52) at −1.30 eV. Within 1.5 eV of the Fermi level it is lowest (0.42) at +1.45 eV."]}, "run_times": {"this_property": ["Our DFT code, r²SCAN single point with density of states (8 atoms, 605 k-points, 4,410-point k-mesh for the density of states, spin-polarised): 82 s on 16 vCPUs (AMD EPYC)."]}}